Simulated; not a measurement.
{"formula": "Sr3MoN4", "space_group": "Pmn2_1", "property": "band gap under pressure", "method": {"name": "r²SCAN, from cells of slightly less and more volume with the shape and atoms relaxed, at 0 K", "program": "dft", "known_error": "In our tests of r²SCAN on nine mostly stiff crystals without moments, the gap's dE/d ln V was on average 1.0 eV from the measured one and its dE/dP 7 meV per GPa, though a soft crystal's error per GPa can be many times that."}, "notes": ["The remaining notes are on the crystal's structure and ground state.", "The gap in r²SCAN is typically 20 to 30% too narrow, by our tests."], "caution": "Some of these results are doubtful; see the notes after them.", "structure": {"cell": {"a": 7.936, "b": 6.904, "c": 5.628}, "sites": [["Sr", "2a", 0, 0.1429, 0], ["Sr", "4b", 0.243, 0.3257, 0.4991], ["Mo", "2a", 0, 0.8208, 0.4624], ["N", "2a", 0, 0.0871, 0.5393], ["N", "2a", 0, 0.8157, 0.1368], ["N", "4b", 0.2021, 0.6922, 0.5465]], "relaxed_in": "r²SCAN", "starting_structure": "a calculated one from the Alexandria database"}, "values": {"gap_slope_with_pressure_meV_per_GPa": 31.6, "gap_slope_with_log_volume_eV": -2.32, "least_direct_gap_slope_with_log_volume_eV": null, "hydrostatic_bulk_modulus_GPa": 73.3}, "ground_state": {"method": "r²SCAN", "program": "dft", "energy_above_hull_meV_per_atom": 59, "band_gap_eV": 2.51, "magnetic_order": "none"}, "notes_on_the_results": {"notes": ["With 2% less and more volume (steps of 0.02 in ln V), and the shape and atoms relaxed, the pressure changes by +1.51 and −1.42 GPa, which is a bulk modulus of 73.3 GPa. Each 1% of volume changes a by 0.15%, b by 0.14% and c by 0.70%.", "The r²SCAN gap changes by +44 meV when squeezed and by −48 meV when stretched, so dE/d ln V is −2.32 eV and dE/dP is 31.6 meV per GPa.", "The least direct gap changes by +36 meV when squeezed and by −44 meV when stretched. Those make no single slope. The squeezed side alone gives a dE/d ln V of −1.81 eV and the stretched side −2.22, and neither counts as a result.", "The remaining notes are on the crystal's structure and ground state.", "The crystal lies 59 meV per atom above another structure of this formula, a measured one (COD 8101306) in space group C2/c."]}, "run_times": {"this_property": ["r²SCAN relaxation in a fixed cell, 6 runs (16 atoms, 120 k-points): from 11 s (2 steps) to 27 s (5 steps) on 16 vCPUs, summing to 2.1 min.", "r²SCAN single point with band energies, 3 runs (16 atoms, 36 k-points, bands at 50 k-points): 9 to 12 s each on 16 vCPUs, summing to 32 s.", "Together these used 42 vCPU-minutes."]}}